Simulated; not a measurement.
{"series": "Knocking Cl, kicked with any ligands of its own, off Si(111), with one H on each top Si atom, along the normal, after a modification (1 in the cell, or 0.9 per nm²)", "what_changes": "the modifier, and with it the site", "about": "These values are gathered from the members' own records, and the series may have further members that aren't given here. A pair of members is compared in the methods that have both. The methods disagree on it if two put it in opposite orders, each by more than any stated margin, and it's otherwise too close to tell if one is within that margin. Signs are counted likewise. A percentage is null where the mean size is within the margin. Agreement between methods doesn't show that they're right.", "quantities": [{"quantity": "the least kick that takes it off, in eV", "methods_and_checks": ["Molecular dynamics in r²SCAN in VASP, on few k-points, with each threshold found to within 3%. Where surfaces are compared, each has one site, chosen for its few bonds to the host, and beside a foreign atom if any is. It needn't be the easiest site. A group's atoms all get the same velocity, and the threshold for a recoil of just one of them could be quite different. A sample was searched again in other functionals. Three thresholds in r²SCAN were checked against electron-beam damage. A threshold's largest part is the energy to free an atom, which was checked by 24 elements' cohesive energies, without zero-point or spin–orbit terms. In r²SCAN those are a mean of 0.36 eV (6%) off, and the differences between elements 0.51 eV (25%), of which 94% have the right sign. The three thresholds meet the marks that were set beforehand, but those differences miss theirs, of 20%, so a comparison between elemental solids is rough."], "members": [{"member": "H replaced by Cl: Cl from atom 70, with 1 bond to Si", "r²SCAN": 4.76}, {"member": "added HCl: Cl from atom 72, with 1 bond to Si", "r²SCAN": 4.77}]}, {"quantity": "the frozen removal energy, in eV", "methods_and_checks": ["In VASP, on few k-points. The energy to take the kicked atoms far away with every atom frozen, theirs and the slab's, as single points on the r²SCAN structure. The slab and the free atoms are each neutral, and each the lowest that a few starting spins led to. The other methods start from r²SCAN's electronic states, and only rVV10 has long-range dispersion. Nothing relaxes, so it's more than a desorption energy. It can't be measured."], "members": [{"member": "H replaced by Cl: Cl from atom 70, with 1 bond to Si", "r²SCAN": 4.16, "r²SCAN+rVV10": 4.26, "PBEsol": 4.43, "RPBE": 3.91, "HSE06": 4.17}, {"member": "added HCl: Cl from atom 72, with 1 bond to Si", "r²SCAN": 4.16, "r²SCAN+rVV10": 4.27, "PBEsol": 4.43, "RPBE": 3.9, "HSE06": 4.16}], "agreement": {"margin": 0.1, "all methods": {"on_each_member's_sign": {"agree": 2, "disagree": 0}, "on_each_pair's_order": {"agree": 0, "disagree": 0, "too_close_to_tell": 1}}, "r²SCAN+rVV10 against r²SCAN": {"on_each_member's_sign": {"agree": 2, "disagree": 0}, "on_each_pair's_order": {"agree": 0, "disagree": 0, "too_close_to_tell": 1}, "mean_difference": 0.105, "mean_absolute_difference_as_percent_of_the_mean_size": 2.5, "mean_absolute_difference_in_changes_between_members_as_percent_of_their_mean_size": null}, "PBEsol against r²SCAN": {"on_each_member's_sign": {"agree": 2, "disagree": 0}, "on_each_pair's_order": {"agree": 0, "disagree": 0, "too_close_to_tell": 1}, "mean_difference": 0.27, "mean_absolute_difference_as_percent_of_the_mean_size": 6.5, "mean_absolute_difference_in_changes_between_members_as_percent_of_their_mean_size": null}, "RPBE against r²SCAN": {"on_each_member's_sign": {"agree": 2, "disagree": 0}, "on_each_pair's_order": {"agree": 0, "disagree": 0, "too_close_to_tell": 1}, "mean_difference": -0.255, "mean_absolute_difference_as_percent_of_the_mean_size": 6.1, "mean_absolute_difference_in_changes_between_members_as_percent_of_their_mean_size": null}, "HSE06 against r²SCAN": {"on_each_member's_sign": {"agree": 2, "disagree": 0}, "on_each_pair's_order": {"agree": 0, "disagree": 0, "too_close_to_tell": 1}, "mean_difference": 0.005, "mean_absolute_difference_as_percent_of_the_mean_size": 0.1, "mean_absolute_difference_in_changes_between_members_as_percent_of_their_mean_size": null}}}]}